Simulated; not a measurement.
{"formula": "C10H6AgNO2", "space_group": "C2/c", "property": "band gap under pressure", "method": {"name": "r²SCAN+rVV10, from cells of slightly less and more volume with the shape and atoms relaxed, at 0 K", "program": "dft", "known_error": "In our tests of r²SCAN on nine mostly stiff crystals without moments, the gap's dE/d ln V was on average 1.0 eV from the measured one and its dE/dP 7 meV per GPa, though a soft crystal's error per GPa can be many times that."}, "notes": ["Its molecules, chains or layers are only weakly bound to one another, so the modulus, and any slope per GPa, is rough.", "The remaining notes are on the crystal's structure and ground state.", "r²SCAN+rVV10 puts Cu's and Ag's filled d levels too high, so such a compound's gap is typically 0.6 to 1.1 eV too narrow, and can close."], "structure": {"cell": {"a": 12.835, "b": 14.224, "c": 9.108, "beta": 106.2}, "sites": [["Ag", "8f", 0.0201, 0.0875, 0.4413], ["C", "8f", 0.0336, 0.3, 0.5381], ["C", "8f", 0.0609, 0.3946, 0.5722], ["C", "8f", 0.1296, 0.4382, 0.5028], ["C", "8f", 0.141, 0.0792, 0.8514], ["C", "8f", 0.1414, 0.2904, 0.3741], ["C", "8f", 0.1721, 0.3867, 0.4009], ["C", "8f", 0.1853, 0.2376, 0.2743], ["C", "8f", 0.2151, 0.1253, 0.7714], ["C", "8f", 0.245, 0.221, 0.7965], ["C", "8f", 0.244, 0.4271, 0.3271], ["O", "8f", 0.1063, 0.1291, 0.942], ["O", "8f", 0.1214, 0.007, 0.324], ["N", "8f", 0.0714, 0.2491, 0.4429], ["H", "8f", 0.0219, 0.2639, 0.9101], ["H", "8f", 0.0271, 0.4322, 0.6516], ["H", "8f", 0.1523, 0.5112, 0.5257], ["H", "8f", 0.1633, 0.1639, 0.256], ["H", "8f", 0.2118, 0.2617, 0.8734], ["H", "8f", 0.2331, -0.0005, 0.6533]], "relaxed_in": "r²SCAN+rVV10", "starting_structure": "a measured one from the Crystallography Open Database"}, "values": {"gap_slope_with_pressure_meV_per_GPa": -78.2, "gap_slope_with_log_volume_eV": 1.36, "least_direct_gap_slope_with_log_volume_eV": 1.52, "hydrostatic_bulk_modulus_GPa": 17.3}, "ground_state": {"method": "r²SCAN+rVV10", "program": "dft", "energy_above_hull_meV_per_atom": 230, "band_gap_eV": 1.78, "magnetic_order": "none"}, "notes_on_the_results": {"notes": ["With 2% less and more volume (steps of 0.02 in ln V), and the shape and atoms relaxed, the pressure changes by +0.38 and −0.32 GPa, which is a bulk modulus of 17.3 GPa. Each 1% of volume changes a by 0.22%, b by 0.08% and c by 0.48%, and the angles too.", "The r²SCAN+rVV10 gap changes by −27 meV when squeezed and by +27 meV when stretched, so dE/d ln V is 1.36 eV and dE/dP is −78.2 meV per GPa.", "The least direct gap changes by −31 meV when squeezed and by +30 meV when stretched, so its dE/d ln V is 1.52 eV and its dE/dP is −87.8 meV per GPa.", "The remaining notes are on the crystal's structure and ground state.", "Its volume ends 6% smaller than in the measured structure from which it began. The calculation leaves out thermal and zero-point expansion."]}, "run_times": {"this_property": ["r²SCAN+rVV10 relaxation in a fixed cell, 9 runs (80 atoms, 60 k-points): from 19 s (1 step) to 3.7 min (8 steps) on 16 vCPUs, summing to 16 min.", "r²SCAN+rVV10 single point with band energies, 3 runs (80 atoms, 12 k-points, bands at 36 k-points): 14 to 43 s each on 16 vCPUs, summing to 99 s.", "Together these used 4.8 vCPU-hours."]}}